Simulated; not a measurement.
{"formula": "BaSiO3", "space_group": "P2_12_12_1", "property": "quasiparticle band gap", "method": {"name": "G₀W₀ from r²SCAN, without phonons or spin–orbit coupling, but for the values that name the coupling", "program": "dft", "known_error": "In our tests on 11 crystals to which it gave over 7 eV, G₀W₀ from r²SCAN missed the measured band gap by 0.45 eV on average and by up to 0.9, and was too wide in all five oxides and too narrow in three of four fluorides."}, "notes": ["For the gap with spin–orbit coupling, each band edge is moved as the coupling moves it in r²SCAN.", "Excitons absorb light below this gap: by some tens of meV in a covalent semiconductor, by up to several tenths of an eV in an oxide, and by 1 to 4 eV where molecular ions or separate groups, such as NO₂⁻ or VO₄³⁻, hold them.", "The DFT code gives the quasiparticle levels, and our own scripts extrapolate them in plane waves and k-points and interpolate them onto a denser mesh of k-points.", "Coordinates of k are in the reciprocal axes of the conventional cell.", "The remaining notes are on the crystal's structure and ground state.", "A real form can lie above another if it is made at high pressure or temperature. DFT can also misrank two forms, as r²SCAN puts rutile above anatase, and hcp Co above bcc."], "caution": "Some of these results are doubtful; see the notes after them.", "values": {"band_gap_eV": 7.58, "gap_type": "indirect, but nearly direct", "valence_top_at": "near k = (0.4, 0, 0.11)", "conduction_bottom_at": "Γ", "least_direct_gap_eV": 7.68, "least_direct_gap_at": "Γ", "numerical_error_eV": 0.1, "quasiparticle_weight_at_valence_top": 0.79, "quasiparticle_weight_at_conduction_bottom": 0.87, "gap_between_the_same_states_in_r²SCAN_eV": 5.36, "gap_between_the_same_states_with_bare_exchange_eV": 14.5, "band_gap_with_spin_orbit_eV": 7.57, "gap_type_with_spin_orbit": "indirect", "least_direct_gap_with_spin_orbit_eV": 7.68}, "structure": {"cell": {"a": 4.589, "b": 5.617, "c": 12.473}, "sites": [["Ba", "4a", 0.2292, 0.1868, 0.1425], ["Si", "4a", 0.176, 0.8005, 0.9266], ["O", "4a", 0.177, 0.28, 0.5433], ["O", "4a", 0.2413, 0.0762, 0.9041], ["O", "4a", 0.2435, 0.6142, 0.8328]], "relaxed_in": "r²SCAN", "starting_structure": "a calculated one from the Materials Project"}, "ground_state": {"method": "r²SCAN", "program": "dft", "energy_above_hull_meV_per_atom": 15, "band_gap_eV": 5.36, "magnetic_order": "none"}, "notes_on_the_results": {"notes": ["Other k-points, in another valley or along a flat band, lie so near an edge in energy that whether the gap is direct is too close to tell.", "On 18 k-points, with the screening and the empty bands cut off at 100 eV, G₀W₀'s gap is an unconverged 6.97 eV. Extrapolating the mesh, from 8 and 18 points, changes that by 0.00 eV. Extrapolating the basis, by runs with harder PAW files and cutoffs of up to 260 eV on a coarser mesh, and by a remainder that is fitted to higher cutoffs in small cells, changes it by +0.61 eV. The numerical error is about ±0.10 eV, mostly from the basis.", "Spin–orbit coupling changes r²SCAN's gap by under 0.02 eV.", "The remaining notes are on the crystal's structure and ground state.", "The crystal lies 15 meV per atom above another structure of this formula, one from the Materials Project in space group C2/c."]}, "run_times": {"this_property": ["G₀W₀@r²SCAN quasiparticle energies with their ground state, 2 runs (20 atoms, 794 bands, 100 eV screening cutoff): 3.6 min (4 k-points) and 4.2 min (8 k-points) on 4 vCPUs.", "G₀W₀@r²SCAN quasiparticle energies with their ground state, 3 runs (20 atoms): from 72 s (4 k-points, 849 bands, 105 eV screening cutoff) to 4.7 min (18 k-points, 794 bands, 100 eV screening cutoff) on 16 vCPUs (AMD EPYC), summing to 9.9 min.", "G₀W₀@r²SCAN quasiparticle energies with their ground state (20 atoms, 4 k-points, 3,125 bands, 260 eV screening cutoff): 25 min on 60 vCPUs (Intel Xeon).", "r²SCAN single point with band energies, 2 runs (20 atoms, 32 k-points): 17 s (bands at 7 k-points) and 28 s (bands at 2 k-points) on 4 vCPUs (Intel Xeon).", "r²SCAN+SOC single point with band energies (20 atoms, 32 k-points, with a search for the band edges): 4.9 min on 16 vCPUs (AMD EPYC).", "Together these used 29 vCPU-hours."]}}